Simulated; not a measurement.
{"material": "amorphous SiO₂/largely crystalline HfO₂ with an oxide layer of 50% Bi and 50% La", "family": "dipole layers between amorphous silica and largely crystalline hafnia", "design": {"dopant": "La", "codopant": "Bi", "share": 50}, "added_cations_1e14_per_cm2": {"Bi": 3.63, "La": 3.63}, "method": "Learned potentials made this structure. NEP89 quenched the two films, and PET-MAD relaxed them, and then, with every mass set to 25 u, melted the middle of the stack at 5000 K, held it at 3200 K for 4.5 ps, cooled it to 1400 K in 9 ps and then to 100 K, and relaxed it. r²SCAN at 500 eV (PAW, Γ point, dipole correction) then relaxed it for up to 12 steps, towards 0.12 eV/Å. Atoms tagged 0 stayed where the potentials put them, and those tagged 2 moved as one body. The undoped stacks' and crystalline oxides' values were calculated beforehand in the DFT code, with the same PAW files. A threshold shift is the vacuum step of a blank, which is the same stack with a layer of HfO₂, less this stack's.", "check_against_measurements": "This method missed its check: for six elements, differences between mean shifts were 0.32 V off, where 0.25 was allowed and predicting no change gives 0.44. That supports a large change's direction, and not its size. The other quantities are unchecked. No measured shift was compared for Bi.", "limits": "There is no silicon channel, gate metal or fixed charge, and the layer was put at the interface by hand. The potentials have no explicit long-range electrostatics. PET-MAD's energies favour large dipoles more than r²SCAN's do, so it probably exaggerates differences between layers. The slab's free faces can set its gap. The melt's height is fixed by an assumed volume for each oxide, which the added thickness mostly repeats.", "note": "This is one small glass. Its step scatters from glass to glass by 0.6 to 1.2 V, depending on the layer, so only the mean of many is a prediction. A state's shares are as the DFT code divides it among the atoms, and another division would give other shares.", "zero_of_the_shifts": "The blank only adds HfO₂ to HfO₂, which should shift nothing, yet its vacuum step lies 0.26 ± 0.05 V from that of the stack with no layer, for an unknown cause. So the zero of these shifts is unsure by about that much, and those from the blank were mostly more negative than the measured ones.", "threshold_shift_of_all_cells_V": {"mean": -0.727, "standard_error": 0.077, "cells": 128, "mean_from_the_stack_with_no_layer": -0.463}, "r2SCAN": {"vacuum_step_hafnia_less_silica_eV": -1.297, "slab_gap_eV": 3.07, "highest_filled_state_shares": {"O": 0.82, "Si": 0.0, "Hf": 0.03, "La": 0.02, "Bi": 0.13}, "lowest_empty_state_shares": {"O": 0.42, "Si": 0.02, "Hf": 0.04, "La": 0.01, "Bi": 0.51}, "threshold_shift_V": 0.27, "largest_force_left_eV_per_angstrom": 0.469, "dopants": {"Bi": {"effective_coordination_number": 3.52, "oxygen_bond_angstrom": 2.152, "share_of_its_oxygens_on_Si": 0.13, "share_of_its_oxygens_on_Hf": 0.73}, "La": {"effective_coordination_number": 5.82, "oxygen_bond_angstrom": 2.433, "share_of_its_oxygens_on_Si": 0.4, "share_of_its_oxygens_on_Hf": 0.45}}, "Si_O_Si_bridges": 46, "oxygens_on_one_Si": 5, "O_O_bonds": 0}, "structure_from_the_learned_potentials": {"cell_angstrom": [10.5, 10.5, 30.0], "elements": "O Si O Si O O O O O O Si O Si O O O O Si O Si O O O Si O O Si O O O O Si Si Si O O Si O Si O O O O O O O Si Si Si O Si O Si Si O Si O O O O Si O Si Si O O O O O O Si O O Hf O O O O O O O Hf O O Hf O O Hf Hf Hf Hf O O O O O Hf O O O O O Hf O Hf Hf Hf O Hf O Hf Hf O O O Hf O Hf Hf O O O O Hf O O O O O O Hf O O Hf O O Hf O O Hf Hf O O O La O O O O La O O La Bi Bi O O Bi La Bi O O O O", "tags": "10001100010110110101101110011001111100011100111000100111100001000000010011211212221112221112221121211221212112211211211221221222211222112112221111111111111111111111", "positions_angstrom": [[1.164, 3.453, 10.264], [8.499, 0.38, 6.634], [6.005, 5.307, 8.226], [9.253, 5.872, 7.169], [8.846, 0.757, 10.741], [6.997, 3.85, 10.084], [2.183, 1.842, 8.414], [8.112, 10.235, 8.077], [0.698, 2.908, 6.494], [6.487, 8.902, 9.614], [9.8, 2.844, 7.341], [9.087, 6.886, 11.271], [0.996, 2.022, 9.51], [5.594, 0.103, 7.607], [7.0, 2.393, 12.163], [1.215, 0.677, 14.266], [1.512, 9.627, 8.083], [5.743, 8.169, 10.898], [10.091, 1.973, 8.678], [9.867, 7.213, 9.856], [4.378, 4.187, 9.906], [7.318, 10.379, 5.622], [6.476, 0.98, 9.969], [4.332, 5.357, 11.061], [7.124, 10.382, 12.476], [7.854, 5.862, 6.336], [1.434, 7.113, 6.32], [6.548, 7.716, 12.22], [2.581, 8.282, 10.102], [1.994, 0.681, 6.054], [9.397, 4.352, 7.707], [10.124, 10.278, 10.812], [0.937, 9.841, 13.46], [1.225, 4.939, 10.925], [9.235, 6.372, 13.896], [4.583, 9.252, 11.319], [5.011, 2.874, 6.419], [5.503, 6.865, 6.118], [4.252, 7.87, 6.126], [4.943, 6.744, 10.464], [3.515, 7.388, 12.763], [0.907, 0.72, 10.47], [9.069, 6.907, 8.432], [4.816, 9.271, 5.41], [10.09, 8.84, 10.001], [2.739, 5.275, 11.401], [6.83, 3.923, 11.687], [2.5, 8.381, 8.475], [2.096, 2.129, 6.81], [8.59, 2.023, 6.611], [3.167, 8.523, 11.662], [5.71, 4.23, 5.838], [5.738, 3.947, 9.102], [9.338, 5.746, 12.428], [8.094, 4.704, 12.293], [7.341, 0.976, 11.373], [0.593, 6.117, 9.985], [1.685, 7.072, 7.939], [0.053, 6.23, 6.201], [9.991, 10.393, 6.328], [1.025, 9.971, 6.553], [5.434, 4.685, 12.148], [6.66, 10.376, 8.789], [6.28, 5.552, 6.625], [3.852, 8.416, 7.593], [5.303, 1.534, 5.537], [3.381, 3.003, 6.385], [5.571, 2.79, 7.963], [1.128, 8.597, 5.725], [0.241, 4.948, 12.229], [5.718, 0.02, 5.984], [2.946, 6.941, 5.634], [6.081, 2.342, 18.44], [8.29, 9.535, 18.851], [6.45, 9.175, 22.77], [1.831, 3.193, 17.035], [2.144, 7.739, 19.647], [6.447, 3.928, 22.771], [2.992, 4.831, 19.06], [8.2, 3.602, 24.582], [8.199, 8.854, 24.583], [4.697, 5.043, 23.064], [8.337, 4.763, 17.039], [1.212, 0.003, 20.998], [9.876, 1.591, 20.362], [9.948, 9.177, 22.766], [1.206, 1.16, 24.529], [8.198, 10.291, 23.056], [1.111, 3.96, 18.74], [2.923, 1.248, 20.508], [8.023, 2.705, 17.878], [9.951, 1.202, 22.575], [4.7, 1.16, 24.529], [2.946, 3.93, 22.772], [7.287, 2.593, 15.936], [10.042, 0.192, 18.999], [4.7, 10.29, 23.057], [1.296, 2.568, 20.289], [1.196, 3.6, 24.59], [9.873, 8.278, 19.782], [8.681, 8.001, 16.975], [6.449, 6.453, 22.58], [2.948, 7.706, 24.161], [8.279, 5.506, 20.926], [2.948, 2.453, 24.156], [4.889, 3.987, 18.89], [9.949, 2.456, 24.157], [1.016, 9.002, 17.273], [1.078, 9.354, 19.274], [1.194, 8.853, 24.584], [1.198, 5.041, 23.064], [9.986, 6.388, 20.359], [9.925, 2.833, 18.62], [2.951, 1.206, 22.569], [8.051, 10.396, 20.745], [3.076, 6.259, 20.503], [4.694, 3.6, 24.585], [6.438, 6.433, 20.483], [7.18, 6.546, 17.307], [9.952, 3.925, 22.77], [8.191, 1.163, 24.527], [1.175, 5.377, 20.954], [1.205, 6.413, 24.533], [1.197, 10.293, 23.056], [7.385, 7.646, 19.191], [2.953, 6.456, 22.577], [2.947, 9.181, 22.774], [9.948, 6.452, 22.58], [8.2, 6.412, 24.535], [0.027, 5.631, 18.603], [6.25, 1.152, 20.252], [6.447, 1.203, 22.571], [4.7, 8.85, 24.583], [6.449, 7.704, 24.161], [5.398, 7.429, 17.194], [6.581, 9.221, 14.989], [9.949, 7.708, 24.159], [4.826, 5.095, 20.919], [4.646, 4.338, 16.968], [6.446, 2.455, 24.154], [8.2, 5.042, 23.062], [4.699, 6.41, 24.539], [4.012, 1.85, 15.662], [4.612, 0.03, 20.946], [4.918, 7.798, 14.675], [4.737, 7.502, 20.22], [4.01, 9.602, 16.162], [7.995, 2.357, 20.121], [6.454, 5.236, 18.84], [6.027, 0.608, 16.134], [10.156, 9.887, 12.405], [6.666, 6.101, 15.339], [8.185, 8.663, 13.471], [3.298, 3.756, 15.583], [7.917, 4.423, 14.983], [2.161, 9.516, 12.459], [2.591, 0.266, 18.778], [4.427, 8.852, 18.444], [2.162, 0.524, 16.314], [0.108, 7.446, 16.229], [8.092, 0.698, 17.571], [6.199, 10.118, 18.78], [0.389, 8.683, 14.484], [4.476, 2.484, 20.254]]}, "structure_after_r2SCAN": {"cell_angstrom": [10.5, 10.5, 30.0], "elements": "O Si O Si O O O O O O Si O Si O O O O Si O Si O O O Si O O Si O O O O Si Si Si O O Si O Si O O O O O O O Si Si Si O Si O Si Si O Si O O O O Si O Si Si O O O O O O Si O O Hf O O O O O O O Hf O O Hf O O Hf Hf Hf Hf O O O O O Hf O O O O O Hf O Hf Hf Hf O Hf O Hf Hf O O O Hf O Hf Hf O O O O Hf O O O O O O Hf O O Hf O O Hf O O Hf Hf O O O La O O O O La O O La Bi Bi O O Bi La Bi O O O O", "tags": "10001100010110110101101110011001111100011100111000100111100001000000010011211212221112221112221121211221212112211211211221221222211222112112221111111111111111111111", "positions_angstrom": [[1.059, 3.364, 10.297], [8.499, 0.38, 6.634], [6.005, 5.307, 8.226], [9.253, 5.872, 7.169], [8.822, 0.583, 10.927], [6.993, 3.79, 10.097], [2.183, 1.842, 8.414], [8.112, 10.235, 8.077], [0.698, 2.908, 6.494], [6.552, 8.889, 9.547], [9.8, 2.844, 7.341], [9.08, 6.82, 11.224], [0.987, 1.973, 9.5], [5.594, 0.103, 7.607], [6.975, 2.377, 12.206], [1.408, 0.289, 14.34], [1.512, 9.627, 8.083], [5.83, 8.055, 10.755], [10.091, 1.973, 8.678], [9.872, 7.163, 9.834], [4.443, 4.235, 9.993], [7.318, 10.379, 5.622], [6.496, 0.943, 10.008], [4.288, 5.516, 11.119], [6.938, 10.383, 12.592], [7.854, 5.862, 6.336], [1.434, 7.113, 6.32], [6.66, 7.542, 12.042], [2.608, 8.196, 10.08], [1.994, 0.681, 6.054], [9.397, 4.352, 7.707], [10.172, 10.197, 10.828], [1.098, 9.51, 13.465], [1.168, 4.863, 10.888], [9.191, 6.419, 13.785], [4.67, 9.1, 11.291], [5.011, 2.874, 6.419], [5.503, 6.865, 6.118], [4.252, 7.87, 6.126], [5.033, 6.711, 10.198], [3.835, 6.865, 12.327], [0.913, 0.664, 10.454], [9.069, 6.907, 8.432], [4.816, 9.271, 5.41], [10.108, 8.785, 9.995], [2.671, 5.134, 11.283], [6.799, 3.918, 11.694], [2.5, 8.381, 8.475], [2.096, 2.129, 6.81], [8.59, 2.023, 6.611], [3.332, 8.251, 11.562], [5.71, 4.23, 5.838], [5.738, 3.947, 9.102], [9.291, 5.684, 12.384], [8.11, 4.615, 12.284], [7.276, 0.914, 11.45], [0.563, 6.042, 9.934], [1.685, 7.072, 7.939], [0.053, 6.23, 6.201], [9.991, 10.393, 6.328], [1.025, 9.971, 6.553], [5.462, 4.775, 12.181], [6.66, 10.376, 8.789], [6.28, 5.552, 6.625], [3.852, 8.416, 7.593], [5.303, 1.534, 5.537], [3.381, 3.003, 6.385], [5.571, 2.79, 7.963], [1.128, 8.597, 5.725], [0.215, 4.921, 12.224], [5.718, 0.02, 5.984], [2.946, 6.941, 5.634], [6.446, 0.868, 18.16], [8.478, 7.96, 18.407], [6.702, 7.494, 22.441], [2.166, 1.461, 17.041], [1.842, 5.992, 19.939], [6.7, 2.247, 22.442], [3.251, 3.445, 18.628], [8.452, 1.921, 24.253], [8.452, 7.172, 24.254], [4.95, 3.361, 22.736], [8.661, 3.193, 16.764], [1.409, -1.666, 20.676], [10.156, -0.101, 20.055], [10.201, 7.495, 22.437], [1.458, -0.521, 24.201], [8.45, 8.61, 22.728], [1.4, 2.393, 18.683], [3.185, -0.474, 20.189], [8.394, 1.189, 17.634], [10.204, -0.48, 22.246], [4.952, -0.521, 24.2], [3.198, 2.248, 22.443], [7.751, 1.094, 15.542], [10.326, -1.458, 18.62], [4.952, 8.609, 22.728], [1.575, 0.839, 20.062], [1.449, 1.919, 24.261], [9.918, 6.659, 19.358], [8.906, 6.557, 16.697], [6.701, 4.771, 22.251], [3.2, 6.025, 23.832], [8.514, 4.02, 20.56], [3.2, 0.772, 23.828], [5.078, 2.422, 18.507], [10.201, 0.774, 23.829], [1.372, 7.23, 17.04], [1.22, 7.618, 19.012], [1.446, 7.172, 24.255], [1.451, 3.36, 22.735], [10.335, 4.836, 20.062], [10.242, 1.23, 18.414], [3.203, -0.475, 22.24], [8.256, 8.776, 20.352], [3.316, 4.702, 20.204], [4.947, 1.919, 24.256], [6.644, 4.864, 20.132], [7.486, 4.954, 16.963], [10.204, 2.244, 22.442], [8.444, -0.518, 24.198], [1.442, 3.512, 20.622], [1.457, 4.732, 24.204], [1.45, 8.611, 22.727], [7.386, 6.165, 18.772], [3.206, 4.775, 22.248], [3.199, 7.499, 22.446], [10.2, 4.771, 22.251], [8.453, 4.731, 24.206], [0.258, 3.984, 18.358], [6.532, -0.436, 19.916], [6.699, -0.478, 22.242], [4.952, 7.169, 24.254], [6.702, 6.023, 23.833], [5.734, 5.856, 16.589], [6.87, 8.172, 14.858], [10.201, 6.027, 23.83], [5.068, 3.454, 20.582], [4.865, 2.45, 16.566], [6.699, 0.774, 23.826], [8.453, 3.361, 22.733], [4.951, 4.728, 24.21], [3.991, 0.219, 15.213], [4.924, -1.569, 20.644], [5.503, 6.535, 14.294], [4.871, 5.917, 19.979], [4.26, 8.124, 15.961], [8.291, 0.759, 19.862], [6.6, 3.735, 18.439], [6.048, -0.519, 16.003], [10.38, 9.73, 12.39], [7.107, 4.426, 14.998], [8.289, 8.65, 13.211], [3.234, 2.094, 15.333], [8.443, 2.834, 14.665], [2.333, 8.998, 12.564], [2.873, -1.564, 18.531], [4.746, 7.23, 17.924], [2.259, -1.046, 16.241], [0.172, 6.34, 15.506], [8.38, -0.772, 17.257], [6.362, 8.655, 18.329], [0.597, 8.345, 14.525], [4.609, 0.833, 19.738]]}, "run_times": ["melt and quench of 2 cells with the learned potential PET-MAD, 64 runs (164 atoms): 2,328 to 7,603 s each on 4 vCPUs (AMD EPYC, Intel Xeon).", "r²SCAN relaxation, 128 runs (164 atoms): 131 to 1,027 s each on 16 vCPUs (AMD EPYC, Intel Xeon).", "HSE06 single point, 4 runs (164 atoms): 417 to 1,067 s each on 16 vCPUs (AMD EPYC, Intel Xeon)."]}